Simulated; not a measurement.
{"formula": "Cs2MnS2", "space_group": "Ibam", "property": "dielectric response", "method": {"name": "r²SCAN+rVV10 finite displacements for the vibrations and the Born charges, by forces and Berry phases, and HSE06 perturbation theory for the electronic permittivity, at 0 K, in its magnetic order", "program": "dft", "known_error": "In our tests of this method on magnetic insulators in which HSE06 gave a value, most of them with a U, the electronic permittivity was typically 5% from the measured one (12 crystals, whose mean errors reached 10%), and the static one typically 7% (15, many measured at room temperature, whose mean errors reached 21%)."}, "notes": ["Perturbation theory here doesn't take r²SCAN with spin, so the electronic permittivity is HSE06's, on the same structure.", "The indices and the reflectance, at normal incidence, hold well below the gap and above the vibrations, and the polarisability is by Clausius and Mossotti's relation. A single permittivity is a mean over directions, and the single index and the reflectance follow from the mean electronic permittivity. The principal indices are listed lowest first, and the birefringence is their spread.", "Tensors have x along a and y in the plane of a and b, and a Born tensor is that of the atom at its site's listed position, with a row for each direction of the field.", "The listed frequencies are harmonic, at Γ and transverse, with each degenerate set given once. Stability away from Γ wasn't calculated.", "The remaining notes are on the crystal's structure and ground state.", "Without a U, the gap in r²SCAN+rVV10 of a compound with moments on an open d shell can be several times too narrow.", "r²SCAN+rVV10 can choose the wrong magnetic order, or give one to a crystal that really has none."], "structure": {"cell": {"a": 7.318, "b": 13.806, "c": 6.317}, "sites": [["Cs", "8j", 0.1588, 0.3492, 0], ["Mn", "4a", 0, 0, 0.25], ["S", "8j", 0.1763, 0.0945, 0]], "relaxed_in": "r²SCAN+rVV10", "starting_structure": "a calculated one from the Materials Project"}, "values": {"static_permittivity": 7.52, "electronic_permittivity": 3.78, "ionic_permittivity": 3.75, "refractive_index": 1.94, "principal_refractive_indices": [1.887, 1.903, 2.037], "birefringence": 0.15, "reflectance_below_the_gap": 0.103, "electronic_polarisability_Å3_per_formula_unit": 18.3, "static_permittivity_tensor": [[7.92, 0, 0], [0, 6.75, 0], [0, 0, 7.9]], "electronic_permittivity_tensor": [[3.62, 0, 0], [0, 3.56, 0], [0, 0, 4.15]], "born_charges_e": [{"site": "Cs", "mean": 1.28, "tensor": [[1.29, 0.23, 0], [0.12, 1.31, 0], [0, 0, 1.24]]}, {"site": "Mn", "mean": 1.48, "tensor": [[1.12, 0, 0], [0, 1.05, 0], [0, 0, 2.27]]}, {"site": "S", "mean": -2.02, "tensor": [[-1.85, -0.53, 0], [-0.47, -1.84, 0], [0, 0, -2.37]]}], "infrared_active_frequencies_cm-1": [46, 60, 93, 96, 109, 135, 155, 253, 275, 279], "permittivity_that_each_adds": [0.13, 0.16, 0.58, 1.03, 0.59, 0.07, 0.02, 0.67, 0.25, 0.24], "other_optical_frequencies_cm-1": [50, 54, 58, 62, 72, 73, 76, 95, 121, 128, 139, 164, 242, 243, 251, 288, 301], "highest_polar_longitudinal_frequency_cm-1": 311}, "ground_state": {"method": "r²SCAN+rVV10", "program": "dft", "energy_above_hull_meV_per_atom": 0, "magnetic_order": "antiferromagnetic"}, "notes_on_the_results": {"notes": ["Of the 3.75 that the ions add to the mean permittivity, 1.03 comes from the vibration at 96 cm⁻¹ (kinetic energy 43% S, 37% Cs and 20% Mn), 0.67 from that at 253 cm⁻¹ (53% S and 47% Mn) and 0.59 from that at 109 cm⁻¹ (41% Cs, 30% Mn and 29% S). The lowest vibration that adds 0.1 or more is at 46 cm⁻¹ (91% Cs), and adds 0.13. The polar vibrations' mean frequency, weighted by what each adds and taken over inverse squares, is 102 cm⁻¹.", "The lowest optical vibration's kinetic energy is 91% Cs, and the highest one's 72% S and 28% Mn.", "The structure's symmetry forbids piezoelectricity.", "For comparison, the crystal was relaxed again and calculated wholly in PBEsol, with a U of 3.9 eV on Mn, without dispersion forces. Its volume there is 0.6% larger. Its gap on the k-mesh is then 2.68 eV. That gives a mean electronic permittivity of 4.13 and a static one of 8.86, with the lowest vibration at 42 cm⁻¹. That relaxation, and any run in PBEsol with phonons or Berry phases, count in this record's times, but not in its values."]}, "run_times": {"this_property": ["r²SCAN+rVV10 finite-difference Γ-point phonons with their ground state (10 atoms, 48 k-points, spin-polarised): 1.9 min on 16 vCPUs (AMD EPYC).", "r²SCAN+rVV10 single point with Berry-phase polarisation, 11 runs (10 atoms, 5×5×5 k-mesh, spin-polarised): 9 to 41 s each on 16 vCPUs, summing to 3.9 min.", "HSE06 single point (10 atoms, 16 k-points, spin-polarised): 28 s on 16 vCPUs (AMD EPYC).", "HSE06 DFPT permittivity and Born charges with their ground state (10 atoms, 16 k-points, further k-points of its own for the field's response, spin-polarised): 2.1 min on 32 vCPUs (AMD EPYC).", "PBEsol+U single point, 2 runs (10 atoms, spin-polarised): 10 s (32 k-points) and 30 s (135 k-points) on 4 vCPUs (AMD EPYC).", "PBEsol+U relaxation (10 atoms, 32 k-points, spin-polarised, 5 steps): 24 s on 4 vCPUs (AMD EPYC).", "PBEsol+U single point with band energies (10 atoms, 135 k-points, bands at 48 k-points, spin-polarised): 12 s on 16 vCPUs (AMD EPYC).", "PBEsol+U single point with band energies (10 atoms, 135 k-points, bands at 11 k-points, spin-polarised): 17 s on 4 vCPUs (AMD EPYC).", "PBEsol+U DFPT Γ-point phonons, permittivity and Born charges with their ground state (10 atoms, 48 k-points, further k-points of its own for the field's response, spin-polarised): 55 s on 16 vCPUs (AMD EPYC).", "Together these used 3.2 vCPU-hours."]}}